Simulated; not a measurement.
{"material": "amorphous Hf₀.₇Ti₀.₃O₂ on Ge", "family": "amorphous insulators on silicon, germanium and other cubic channels", "design": {"channel": "Ge", "host": "Hf", "guest": "Ti", "share": 0.3, "nitrogen": 0}, "what": "one cell of amorphous Hf₀.₇Ti₀.₃O₂", "formula": "Hf23Ti10O66", "method": "Quenched from the melt with the learned potential PET-MAD, which also gave the vibrations, and relaxed with its cell in r²SCAN (our DFT code). The gap with vibrations is from one snapshot, so its difference from the gap at rest is noisy. A gap is at Γ. It passes over one filled level for every 20 anions, and up to as many empty ones that are spread over fewer than ten atoms. The optical permittivity is from r²SCAN in VASP.", "check_against_measurements": {"summary": "This method failed its check, against internal photoemission from one group on 12 channels and photoemission from seven groups on silicon. Between channels, a change in the insulator's conduction edge over the channel's valence edge was 0.68 eV off (root mean square), where 0.5 was allowed and predicting no change gives 0.70. A change of insulator was 0.69 eV off for electrons, against 0.64, and 0.87 for holes, against 0.92. Without silica, both were about twice as far off as predicting no change. Against internal photoemission, the conduction edges of insulators other than silica lay 0.5 eV too low on silicon, on average, and 0.5 eV too high on germanium. Barriers for holes were 0.7 eV too high on average, and Al₂O₃'s and HfO₂'s on silicon 0.9 to 2.3 eV too high. Nine of the alloy channels weren't compared, SiGe among them. The channel's gap, which the barrier for electrons subtracts, is unchecked, as are the density, the permittivity and the bonds.", "properties": {}}, "caveats": ["By our own rule, a cell is partly crystallised if its cations' strongest Bragg peak is over half a perfect crystal's. Glassy ones have 0.15 to 0.4 of it, and some lie between.", "The hybrid's gaps of these glasses can miss those of real films by about 2 eV either way. Silica's is 9.9 eV against a measured 8.9 (Afanas'ev and Stesmans, 2000)."], "quench_ps": 14.1, "partly_crystallised": false, "density_g_cm3": 7.895, "optical_permittivity_zz": 4.62, "gap_ev": {"r2scan": 3.653, "hse06": 4.881, "dielectric_dependent_pbe0": 5.326, "dielectric_dependent_pbe0_with_vibrations": 4.808}, "cations": {"Hf": {"anions_around": 6.696, "median_bond_angstrom": 2.126}, "Ti": {"anions_around": 6.0, "median_bond_angstrom": 1.943}}, "largest_force_left_ev_angstrom": 0.02, "structure_from_learned_potential": {"lattice_angstrom": [[10.665, 0.0, 0.0], [0.0, 10.665, 0.0], [0.0, 0.0, 10.665]], "sites_fractional": [["O", 0.3335, 0.374, 0.3738], ["O", 0.3945, 0.5364, 0.9584], ["O", 0.8954, 0.3112, 0.4481], ["Hf", 0.4411, 0.0227, 0.2107], ["Hf", 0.939, 0.6819, 0.4039], ["O", 0.5503, 0.1934, 0.2795], ["Ti", 0.4297, 0.9079, 0.7762], ["Hf", 0.903, 0.9334, 0.2119], ["O", 0.5783, 0.7747, 0.5068], ["O", 0.4275, 0.7517, 0.858], ["Ti", 0.2935, 0.2167, 0.4928], ["O", 0.0338, 0.7842, 0.2705], ["O", 0.4742, 0.5255, 0.6543], ["Hf", 0.415, 0.6957, 0.0624], ["O", 0.5617, 0.4282, 0.846], ["O", 0.9949, 0.6892, 0.7661], ["O", 0.0324, 0.9056, 0.072], ["Ti", 0.4229, 0.2979, 0.2499], ["O", 0.3598, 0.7046, 0.4671], ["O", 0.5968, 0.2231, 0.7564], ["Hf", 0.1907, 0.8399, 0.186], ["Hf", 0.1634, 0.3844, 0.7962], ["O", 0.1217, 0.2274, 0.4563], ["O", 0.9835, 0.5341, 0.522], ["O", 0.6073, 0.6803, 0.9938], ["O", 0.4784, 0.4513, 0.1776], ["O", 0.56, 0.4935, 0.4184], ["O", 0.0635, 0.7703, 0.532], ["Hf", 0.7225, 0.19, 0.1577], ["O", 0.2184, 0.7608, 0.011], ["Ti", 0.1485, 0.1562, 0.2212], ["O", 0.7628, 0.5288, 0.119], ["Hf", 0.6428, 0.61, 0.5605], ["O", 0.3174, 0.9009, 0.3151], ["Hf", 0.6599, 0.8992, 0.0057], ["Hf", 0.4094, 0.8929, 0.4887], ["Ti", 0.4558, 0.3791, 0.9891], ["O", 0.5387, 0.6701, 0.2455], ["O", 0.3182, 0.8308, 0.653], ["Hf", 0.377, 0.5645, 0.3487], ["O", 0.4755, 0.8706, 0.0902], ["O", 0.6118, 0.2949, 0.0264], ["Ti", 0.4665, 0.337, 0.6927], ["Hf", 0.8972, 0.5377, 0.6912], ["Hf", 0.6941, 0.3139, 0.4729], ["Hf", 0.0623, 0.4095, 0.4038], ["O", 0.0002, 0.3881, 0.7179], ["O", 0.1179, 0.1856, 0.8351], ["O", 0.839, 0.8578, 0.3886], ["O", 0.8184, 0.7929, 0.9342], ["O", 0.3158, 0.0607, 0.5243], ["O", 0.2931, 0.664, 0.2089], ["O", 0.821, 0.161, 0.8181], ["O", 0.3535, 0.3004, 0.8654], ["O", 0.3123, 0.1585, 0.301], ["O", 0.0867, 0.1504, 0.059], ["Hf", 0.2139, 0.671, 0.5896], ["Hf", 0.9351, 0.1266, 0.4521], ["O", 0.2015, 0.5442, 0.4417], ["O", 0.2643, 0.0212, 0.1162], ["Ti", 0.6638, 0.0576, 0.6875], ["O", 0.8534, 0.2924, 0.0418], ["O", 0.8246, 0.036, 0.0506], ["O", 0.5081, 0.2784, 0.5405], ["O", 0.2167, 0.5529, 0.73], ["O", 0.7167, 0.3549, 0.2836], ["O", 0.0058, 0.9287, 0.8268], ["O", 0.7431, 0.1437, 0.5409], ["O", 0.5153, 0.9843, 0.6305], ["O", 0.0514, 0.0422, 0.3006], ["O", 0.7667, 0.93, 0.6819], ["O", 0.7382, 0.4414, 0.6071], ["O", 0.9812, 0.5284, 0.277], ["O", 0.9862, 0.0168, 0.5835], ["O", 0.5454, 0.9525, 0.3524], ["O", 0.1073, 0.4202, 0.9721], ["O", 0.8208, 0.0962, 0.2917], ["Hf", 0.2573, 0.1453, 0.9545], ["Hf", 0.9344, 0.8559, 0.6586], ["O", 0.589, 0.9661, 0.8471], ["O", 0.0803, 0.3197, 0.2263], ["O", 0.8095, 0.4907, 0.8655], ["O", 0.8263, 0.6936, 0.5827], ["Hf", 0.9735, 0.4389, 0.0985], ["O", 0.3289, 0.0106, 0.8562], ["Hf", 0.0382, 0.7666, 0.9385], ["Hf", 0.9628, 0.0902, 0.9162], ["Ti", 0.5089, 0.601, 0.81], ["Hf", 0.7263, 0.3148, 0.8765], ["O", 0.655, 0.6528, 0.7502], ["O", 0.5981, 0.0578, 0.0997], ["O", 0.9574, 0.6219, 0.0274], ["O", 0.7484, 0.6243, 0.3675], ["Hf", 0.6609, 0.8052, 0.3368], ["O", 0.7455, 0.8318, 0.169], ["O", 0.2938, 0.3096, 0.6443], ["Ti", 0.775, 0.6309, 0.9724], ["Ti", 0.654, 0.5196, 0.2518], ["O", 0.3599, 0.2536, 0.0898]]}, "structure_after_r2scan": {"lattice_angstrom": [[10.274, -0.278, -0.118], [-0.278, 10.645, -0.19], [-0.118, -0.19, 10.859]], "sites_fractional": [["O", 0.293, 0.4211, 0.2904], ["O", 0.3922, 0.5261, 0.9738], ["O", 0.9006, 0.3161, 0.4576], ["Hf", 0.4547, 0.0355, 0.2353], ["Hf", 0.9349, 0.696, 0.4047], ["O", 0.5716, 0.2036, 0.2915], ["Ti", 0.4348, 0.8962, 0.7852], ["Hf", 0.9049, 0.9361, 0.2165], ["O", 0.518, 0.7197, 0.4597], ["O", 0.4198, 0.754, 0.882], ["Ti", 0.2962, 0.196, 0.5069], ["O", 0.0297, 0.7947, 0.278], ["O", 0.4765, 0.4935, 0.633], ["Hf", 0.4102, 0.6937, 0.0653], ["O", 0.5523, 0.4357, 0.8392], ["O", 0.0311, 0.6909, 0.7537], ["O", 0.0339, 0.9008, 0.0799], ["Ti", 0.4323, 0.3276, 0.2666], ["O", 0.2725, 0.7271, 0.4508], ["O", 0.5983, 0.2265, 0.7389], ["Hf", 0.193, 0.8465, 0.1922], ["Hf", 0.1742, 0.3821, 0.8174], ["O", 0.128, 0.2352, 0.4439], ["O", 0.0047, 0.5545, 0.5236], ["O", 0.6118, 0.6859, 0.9929], ["O", 0.5265, 0.4217, 0.1532], ["O", 0.5437, 0.4484, 0.385], ["O", 0.0533, 0.7882, 0.5363], ["Hf", 0.7317, 0.1949, 0.1498], ["O", 0.2234, 0.7659, 0.0181], ["Ti", 0.1542, 0.1747, 0.2299], ["O", 0.775, 0.5241, 0.1088], ["Hf", 0.6294, 0.6074, 0.5634], ["O", 0.3166, 0.9198, 0.3235], ["Hf", 0.6611, 0.8972, 0.0099], ["Hf", 0.3896, 0.887, 0.4952], ["Ti", 0.4661, 0.3714, 0.9915], ["O", 0.5315, 0.6395, 0.2311], ["O", 0.3236, 0.8038, 0.6627], ["Hf", 0.3667, 0.5934, 0.3612], ["O", 0.5032, 0.8558, 0.1413], ["O", 0.6197, 0.2749, 0.9994], ["Ti", 0.4609, 0.3285, 0.6885], ["Hf", 0.8994, 0.538, 0.6813], ["Hf", 0.6883, 0.3015, 0.4501], ["Hf", 0.0738, 0.4165, 0.4044], ["O", 0.0166, 0.4042, 0.7205], ["O", 0.1182, 0.1947, 0.8513], ["O", 0.8245, 0.861, 0.384], ["O", 0.8274, 0.7927, 0.9233], ["O", 0.2866, 0.0402, 0.5407], ["O", 0.2878, 0.6765, 0.2149], ["O", 0.8175, 0.1601, 0.8083], ["O", 0.3564, 0.2846, 0.8708], ["O", 0.3274, 0.1772, 0.3203], ["O", 0.0953, 0.144, 0.0685], ["Hf", 0.1891, 0.6594, 0.6064], ["Hf", 0.9394, 0.1324, 0.4521], ["O", 0.2358, 0.5076, 0.4927], ["O", 0.2853, 0.0196, 0.1225], ["Ti", 0.6703, 0.0589, 0.6797], ["O", 0.8671, 0.2922, 0.024], ["O", 0.8253, 0.0343, 0.0518], ["O", 0.4822, 0.2567, 0.5286], ["O", 0.2732, 0.5532, 0.7547], ["O", 0.7522, 0.3596, 0.2735], ["O", 0.0119, 0.9419, 0.8344], ["O", 0.7385, 0.1429, 0.5346], ["O", 0.5123, 0.9725, 0.6355], ["O", 0.0616, 0.0488, 0.3016], ["O", 0.765, 0.9287, 0.6706], ["O", 0.7329, 0.4452, 0.5873], ["O", 0.9981, 0.5418, 0.2847], ["O", 0.9879, 0.0326, 0.5872], ["O", 0.5504, 0.9493, 0.3773], ["O", 0.1144, 0.4284, 0.9838], ["O", 0.8245, 0.1029, 0.287], ["Hf", 0.2672, 0.1347, 0.9664], ["Hf", 0.9429, 0.8721, 0.664], ["O", 0.5989, 0.9637, 0.8525], ["O", 0.0557, 0.3167, 0.2291], ["O", 0.8007, 0.507, 0.8451], ["O", 0.8157, 0.6925, 0.5981], ["Hf", 0.9769, 0.4507, 0.1056], ["O", 0.3286, 0.0004, 0.8578], ["Hf", 0.0447, 0.7758, 0.9362], ["Hf", 0.9579, 0.1044, 0.9211], ["Ti", 0.4577, 0.5904, 0.7986], ["Hf", 0.7281, 0.3187, 0.861], ["O", 0.5836, 0.6872, 0.7232], ["O", 0.5943, 0.0591, 0.1034], ["O", 0.9667, 0.627, 0.0204], ["O", 0.7384, 0.6268, 0.3686], ["Hf", 0.6386, 0.798, 0.3126], ["O", 0.7538, 0.8175, 0.1614], ["O", 0.2833, 0.2925, 0.6549], ["Ti", 0.7771, 0.6352, 0.9705], ["Ti", 0.6675, 0.5098, 0.242], ["O", 0.3652, 0.2538, 0.1001]]}, "run_times": ["r²SCAN and HSE06 on the channel's crystal in our DFT code (8 atoms): 44 s on 16 vCPUs (Intel Xeon).", "melt, quench and vibrations of the glass with PET-MAD, 6 runs (99 atoms): 1,071 to 1,687 s each on 4 vCPUs (AMD EPYC, Intel Xeon).", "r²SCAN relaxation of the glass in our DFT code, 6 runs (99 atoms): 210 to 593 s each on 16 vCPUs (AMD EPYC).", "levels of the glass in our DFT code, once with HSE06 and twice with dielectric-dependent PBE0, 6 runs (99 atoms): 359 to 707 s each on 16 vCPUs (AMD EPYC, Intel Xeon).", "melt and quench of the insulator on the channel with PET-MAD, 10 runs (224 atoms): 594 to 1,054 s each on 16 vCPUs (AMD EPYC, Intel Xeon).", "r²SCAN relaxation of the stack in our DFT code, 10 runs (224 atoms): 370 to 899 s each on 16 vCPUs (AMD EPYC, Intel Xeon)."]}